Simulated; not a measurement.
{"formula": "Na3Li(SO4)2·6H2O", "space_group": "R3c", "property": "the elastic constants, and the bulk, shear and Young's moduli", "method": {"name": "small strains, starting from the crystal as relaxed in revPBE+D3", "program": "our DFT code", "run_in": "revPBE+D3", "as_run": ["Our DFT code strained the relaxed crystal, in revPBE+D3."], "in_general": "The cell is strained slightly along each independent direction, its atoms are relaxed, and the elastic constants are read from the stresses, in the ground state's own method and magnetic order. The moduli are Hill's means for a dense polycrystal at 0 K. They say how a perfect crystal gives at first, and nothing of when it yields or breaks. Our DFT code, VASP or ABINIT gives the forces and stresses, and our own scripts fit the constants to them. Outside our DFT code they also relax the atoms, and they correct VASP's stress for its cutoff."}, "notes": ["Our DFT code strained the relaxed crystal, in revPBE+D3."], "values": {"bulk_modulus_in_GPa": 31, "shear_modulus_in_GPa": 16, "Young's_modulus_in_GPa": 40}, "structure": {"cell": {"a": 8.439, "c": 30.243}, "sites": [["Na", "18b", 0.0273, 0.2632, 0], ["Li", "6a", 0, 0, 0.2601], ["H", "18b", 0.0012, 0.3238, 0.8751], ["H", "18b", 0.0352, 0.4351, 0.4581], ["H", "18b", 0.101, 0.3388, 0.4245], ["H", "18b", 0.1481, 0.4568, 0.2398], ["S", "6a", 0, 0, 0.1481], ["S", "6a", 0, 0, 0.3988], ["O", "6a", 0, 0, 0.1967], ["O", "6a", 0, 0, 0.4482], ["O", "18b", 0.0653, 0.1906, 0.3817], ["O", "18b", 0.1192, 0.4267, 0.2082], ["O", "18b", 0.1437, 0.4278, 0.4492], ["O", "18b", 0.1861, 0.4848, 0.2972]], "relaxed_in": "revPBE+D3", "starting_structure": "a calculated one from the Open Quantum Materials Database"}, "notes_on_the_results": {"notes": ["Elastic constants in GPa (atoms relaxed under strains of about 1%, x along a and y in the plane of a and b): C₁₁ = 53.8, C₁₂ = 20.9, C₁₃ = 19.4, C₃₃ = 55.1, C₄₄ = 14.5, C₁₄ = −2.3.", "A polycrystal, by Hill's mean: bulk modulus 31.4 GPa, shear modulus 15.7 GPa, Young's modulus 40.5 GPa, Poisson's ratio 0.28."]}, "run_times": {"this_calculation": ["Our DFT code, revPBE+D3 relaxation in a fixed cell for the elastic constants, 5 runs (64 atoms, 36 k-points): from 15 s (5 steps) to 91 s (6 steps) on 16 vCPUs, summing to 5.2 min."]}}